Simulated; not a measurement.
{"formula": "AgAuZn6", "space_group": "P-6m2", "property": "relaxed structure and formation energy", "method": {"name": "r²SCAN", "program": "dft", "known_error": "On alloys and other crystals with few anions or none in our tests, it missed measured formation enthalpies by 0.05 eV per atom and volumes by 1.5% on average. Its competing phases and elements may have used any of our builds. Put on one zero, their energies agreed within 0.13 meV per atom in nine of ten, but about one magnetic run in fifty ended in another state."}, "notes": ["A learned potential took the relaxation's first steps, and DFT finished it. No distortion of lower symmetry was looked for, except any that an order of spins or orbitals brings, so the crystal may be unstable against one.", "The values with spin–orbit coupling rest on a further run, with no atom moved. All the others leave it out.", "The hull is built from a list of measured and predicted phases of these elements, in the same method. Most of those were relaxed by a learned potential and then loosely by DFT, which in a few left the potential's cell as it was.", "In our tests the cohesive energies of 22 transition metals missed by 0.4 eV per atom on average, and a compound carries its elements' errors in proportion.", "The states at the Fermi level are averaged over about 0.1 eV.", "A label such as Zn1 counts that element's sites, in the structure's order.", "The formation energy is relative to fcc Ag, fcc Au and hcp Zn.", "Our list of phases has no other structure of this formula, so none was compared."], "values": {"formation_energy_eV_per_atom": -0.094, "energy_above_hull_meV_per_atom": 15, "cohesive_energy_eV_per_atom": 1.98, "band_gap_eV": 0.0, "states_at_fermi_level_per_eV_per_atom": 0.2, "unenhanced_sommerfeld_coefficient_mJ_per_K2_per_mol_of_atoms": 0.48, "density_g_per_cm3": 9.79, "volume_Å3_per_atom": 14.78, "magnetic_order": "none", "formation_energy_with_spin_orbit_eV_per_atom": -0.1, "band_gap_with_spin_orbit_eV": 0.0, "states_at_fermi_level_with_spin_orbit_per_eV_per_atom": 0.21, "dimensions_of_bonding": 3, "is_polar": false, "nearest_neighbours_Å": {"Zn–Zn": 2.71, "Ag–Zn": 2.73, "Au–Zn": 2.75}, "neighbours": {"Ag": "12 Zn (6 at 2.73 and 6 at 2.79 Å) [anticuboctahedron]", "Au": "12 Zn (6 at 2.75 and 6 at 2.79 Å) [anticuboctahedron]", "Zn1": "8 Zn (4 at 2.71, 2 at 2.73 and 2 at 2.84 Å), 2 Au at 2.75 Å and 2 Ag at 2.79 Å [anticuboctahedron]", "Zn2": "8 Zn (4 at 2.71, 2 at 2.77 and 2 at 2.80 Å), 2 Ag at 2.73 Å and 2 Au at 2.79 Å [anticuboctahedron]"}, "shortest_distances_of_other_pairs_Å": {"Ag–Au": 3.9}, "lowest_mixture_of_other_formulas": [{"formula": "AuZn3", "space_group": "Pm-3n", "share_of_atoms": 0.5, "formation_energy_eV_per_atom": -0.18, "structure_is_from": "the Materials Project"}, {"formula": "AgZn2", "space_group": "Fd-3m", "share_of_atoms": 0.25, "formation_energy_eV_per_atom": -0.048, "structure_is_by_analogy": true}, {"formula": "AgZn5", "space_group": "P-62m", "share_of_atoms": 0.25, "formation_energy_eV_per_atom": -0.032, "structure_is_from": "OQMD"}], "energy_above_that_mixture_meV_per_atom": 15}, "structure": {"cell": {"a": 5.571, "c": 4.4}, "sites": [["Ag", "1a", 0, 0, 0], ["Au", "1d", "1/3", "2/3", 0.5], ["Zn", "3j", 0.5035, 0.4965, 0], ["Zn", "3k", 0.8326, 0.1674, 0.5]], "relaxed_in": "r²SCAN", "before_relaxation": {"source": "a calculated one from the Alexandria database", "space_group": "P-6m2", "cell": {"a": 5.692, "c": 4.412}, "sites": [["Ag", "1a", 0, 0, 0], ["Au", "1d", "1/3", "2/3", 0.5], ["Zn", "3j", 0.5037, 0.4963, 0], ["Zn", "3k", 0.8327, 0.1673, 0.5]]}}, "notes_on_the_results": {"notes": ["The relaxed crystal is itself among the listed phases, one from Alexandria.", "No lower state came from starting with parallel spins."]}, "run_times": {"relaxation_and_ground_state": ["The learned potential PET-MAD, first guess at the structure, which DFT may not use (8 atoms): 11 s on 4 vCPUs (AMD EPYC).", "r²SCAN single point, 5 runs (8 atoms): from 9 s (96 k-points, spin-polarised) to 24 s (891 k-points) on 4 vCPUs (AMD EPYC), summing to 72 s.", "r²SCAN relaxation (8 atoms, 441 k-points, 5 steps): 21 s on 4 vCPUs (AMD EPYC).", "r²SCAN relaxation (8 atoms, 891 k-points, 5 steps): 12 s on 16 vCPUs (AMD EPYC).", "r²SCAN single point with band energies (8 atoms, 441 k-points, bands at 166 k-points): 32 s on 4 vCPUs (AMD EPYC).", "r²SCAN single point with density of states (8 atoms, 189 k-points, 1,512-point k-mesh for the density of states): 20 s on 4 vCPUs (AMD EPYC).", "r²SCAN+SOC single point with density of states (8 atoms, 189 k-points, 1,512-point k-mesh for the density of states): 20 s on 16 vCPUs (AMD EPYC).", "Together these used 19 vCPU-minutes."]}}